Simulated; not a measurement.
{"step": "SiHF3* → SiHF2* + F*", "face": "hexagonal MoSi₂(10-11)", "about": "Part of a network of reactions for the thermal atomic layer deposition of MoSi2 on itself. The slab was cut from the crystal at rev-vdW-DF2's lattice (a = 4.612, c = 6.600 Å), and is 6.8 Å thick, with its lowest 45% of atoms held and Si outermost. In rev-vdW-DF2 it had the lowest surface energy, by only 0.7%, of 24 endings of 6 low-index faces that aren't polar, each in its smallest cell, at chemical potentials midway between those of the film's equilibria with its two neighbouring solids. In rev-vdW-DF2's tests of this slab with Cl, CO and an adatom, a finer k-mesh than the energies' moved an energy of adsorption by up to 0.02 eV (1.5%), a wider cell (where the site was the same) by 0.02 eV (1.3%), and more held layers by 0.03 eV (2.0%), where the percentages are of those energies' mean size. The solid MoSi2 of a cycle's reactions is the usual form, against which this one's static energy is +0.028 eV an atom in rev-vdW-DF2. The film is taken to be this form of the crystal, though it may grow in another, or be amorphous.", "method": "Plane-wave PAW DFT in our DFT code. rev-vdW-DF2 made the structures and vibrations, from starts that learned potentials proposed, and r²SCAN+rVV10, optB88-vdW and RPBE are single points on those structures. optB88-vdW is close kin to rev-vdW-DF2, so their agreement shows little, and RPBE has no dispersion, so it binds large fragments too weakly. A star marks what is adsorbed. Each fragment is alone in its cell on a clean face, where a film that grows is crowded and rough. Energies are electronic, with no zero-point energy unless they say so. The slab is Mo18Si42, with its lowest 27 atoms held, in a cell of 1.07 nm² by 25 Å, with a dipole correction. Its k-mesh is 2×2 shifted for structures and 3×3 for energies, which are extrapolated from a Gaussian smearing of 0.2 eV. Each energy had a search for lower electronic states. rev-vdW-DF2's also tested for a magnet, and the other methods have spin only where it found one. Wavenumbers are with the slab held still, so by the reduced mass the stretch of a bond to one of its atoms is too low, by up to about half where that atom is much the lighter. Reactants and products are each at their lowest found, and apart, from runs that aren't among those timed here. For a metal complex that any cycle doses, a whole silane, H2, O2, O3 and N2O, that is only among the forms in which it lands from the gas. Free molecules and solids were relaxed in rev-vdW-DF2 too, in cells and meshes of their own, and each method has one cutoff for them and the slab. Atoms count as bonded within 1.22 times the sum of their covalent radii plus 0.1 Å, and hollows of different stacking aren't told apart.", "search": "The learned potential PET-MAD began 18 scans and 40 guesses with the bonds half made, and refined the lowest, which it also tried at 24 other places. Another learned potential climbed from 32 copies of the lowest tops. DFT tried 3 of the lowest paths, and a lower one may exist. Moves between sites and conformers are taken to be faster than the step. One calculator jumped between all these structures, which is the likely cause of any warning on its trajectory's energy.", "known_errors": ["Against 15 barriers of small molecules on Ru, Rh, Ir and NiAl, derived from measurements (three are those of functionals that match molecular beams, one of them RPBE), the mean absolute error was 0.41 eV (46% of the mean size) in rev-vdW-DF2, 0.50 (55%) in r²SCAN+rVV10, 0.35 (39%) in optB88-vdW and 0.16 (18%) in RPBE. On average rev-vdW-DF2 put the 7 from the gas 0.56 eV (77%) too low, the 5 splittings on the surface 0.29 eV (31%) too low and the 3 recombinations 0.28 eV (22%) too high. In rev-vdW-DF2, 29 differences between them of over 0.2 eV (0.87 on average) were 58% off, and 86% had the right sign. So rev-vdW-DF2 missed our pass mark (0.2 eV and 25%, with differences under 50% off and 85% right in sign). RPBE met it. Trends between faces are barely tested. No measured case had a halogen, a precursor or a large ligand, or was on Mo or a silicide.", "A random 162 steps were searched again on PET-MAD alone, about three times as hard and from another seed. In rev-vdW-DF2 its top was over 0.1 eV lower (about 14% of a typical barrier) in 24, and that much higher in 11. Only 10 of the lower ones were converged saddles that lead to the products, and those were at most 0.5 eV lower.", "As a test of the program alone, VASP made r²SCAN+rVV10 single points on the same structures for 1099 steps of smaller fragments without spin. Its barriers differed from our DFT code's by a mean 0.004 eV (0.6% of their mean size), and by at most 0.03."], "outcome": "The top is a saddle that was converged on DFT's forces, with a negative curvature along its mode. DFT relaxations from its two sides gave the structures before and after it. Those could stop at 0.05 eV/Å, so either may be a shelf and no true minimum.", "top_above_the_reactants_eV": {"rev-vdW-DF2": 0.96, "r²SCAN+rVV10": 0.96, "optB88-vdW": 1.01, "RPBE": 1.23, "range": "0.27 eV, 26% of their mean size (0.05 eV without RPBE)"}, "top_above_the_free_molecule_eV": {"rev-vdW-DF2": 0.72, "r²SCAN+rVV10": 0.69, "optB88-vdW": 0.7, "RPBE": 1.3, "range": "0.61 eV, 72% of their mean size (0.03 eV without RPBE)", "signs": "agree"}, "reaction_energy_eV": {"rev-vdW-DF2": -0.13, "r²SCAN+rVV10": -0.24, "optB88-vdW": -0.01, "RPBE": 0.38, "range": "0.62 eV, 326% of their mean size (0.23 eV without RPBE)", "signs": "differ, but only by RPBE's"}, "rates": {"about": "By transition-state theory, at kT/h over the highest in free energy of the top and the two sides, with no tunnelling, diffusion or count of equivalent paths. Where two fragments meet, a constant is per site, and is to be multiplied by both coverages. The adsorbate's atoms vibrate harmonically on a rigid slab, with imaginary modes and those under 50 cm⁻¹ raised to that, which understates the entropy of what is loosely bound.", "°C": [200, 300, 400], "forward": {"rev-vdW-DF2_zero_point_change_to_the_top_eV": -0.04, "rev-vdW-DF2_prefactor_over_the_top_at_300_°C_per_s": "2.0e+11", "log10_rate_constant_per_s": {"rev-vdW-DF2": [1.5, 3.2, 4.4], "r²SCAN+rVV10": [1.5, 3.2, 4.5], "optB88-vdW": [1.0, 2.8, 4.1], "RPBE": [-1.4, 0.8, 2.4], "range": [2.9, 2.4, 2.1], "range_without_RPBE": [0.5, 0.4, 0.4]}}, "backward": {"rev-vdW-DF2_zero_point_change_to_the_top_eV": 0.02, "rev-vdW-DF2_prefactor_over_the_top_at_300_°C_per_s": "1.4e+13", "log10_rate_constant_per_s": {"rev-vdW-DF2": [1.4, 3.4, 4.9], "r²SCAN+rVV10": [0.2, 2.5, 4.1], "optB88-vdW": [2.1, 4.1, 5.4], "RPBE": [3.9, 5.5, 6.7], "range": [3.7, 3.0, 2.6], "range_without_RPBE": [1.9, 1.6, 1.3]}}, "from_the_gas": {"about": "Of an ideal gas that is trapped at every collision, and then either leaves or takes this step, on 15 sites a nm².", "collisions_per_site_and_s_at_10_Pa": [8700.0, 7900.0, 7300.0], "log10_chance_per_collision": {"rev-vdW-DF2": [-11.6, -10.1, -9.0], "r²SCAN+rVV10": [-11.3, -9.8, -8.8], "optB88-vdW": [-11.4, -9.9, -8.9], "RPBE": [-17.8, -15.2, -13.4], "range": [6.5, 5.4, 4.6], "range_without_RPBE": [0.3, 0.3, 0.2]}}}, "in_rev-vdW-DF2": {"apart": {"SiHF3*": "no bond to the slab", "F*": "F to 1 Si", "SiHF2*": "Si to 2 Mo and 1 Si; H to 1 Mo"}, "along_the_path": {"before": {"eV_against_the_top_on_the_structures_mesh": -0.93, "parting_Si2–F5_Å": 1.59, "bonded": "no bond to the slab"}, "top": {"eV_against_the_top_on_the_structures_mesh": 0.0, "parting_Si2–F5_Å": 1.81, "bonded": "Si to 1 Si; F to 1 Si"}, "after": {"eV_against_the_top_on_the_structures_mesh": -0.9, "parting_Si2–F5_Å": 3.51, "bonded": "Si to 1 Si; F to 1 Si"}}, "at_the_top": {"bonds_to_the_slab_Å": {"Si2–Si(s)": [2.72], "F5–Si(s)": [1.91]}, "own_bonds_Å": {"F1–Si2": 1.61, "Si2–H3": 1.49, "Si2–F4": 1.59, "Si2–F5": 1.81}, "bader_charge_e": -0.38, "bader_charges_e": {"F1": -0.85, "Si2": 2.83, "H3": -0.61, "F4": -0.84, "F5": -0.91}, "work_function_eV": {"clean": 5.07, "with_it": 5.47}, "largest_move_of_a_slab_atom_Å": 0.07, "wavenumbers_cm-1": "149i 35 66 81 88 202 258 300 354 435 687 772 875 900 2142", "structure_Å": "F1 0.00 0.00 2.83; Si2 -0.48 -1.38 2.17; H3 0.82 -2.09 2.16; F4 -1.49 -2.11 3.16; F5 -1.75 -0.42 1.30; Si(s) -1.00 -2.92 -0.02; Si(s) -2.18 -0.49 -0.56"}}, "notes": ["SiHF3* is taken as it lands from the gas, with no full bond from its Si to the slab. A form with one may be much lower, and may be the one in which it lands on another face."], "doubts": ["Some of these results are doubtful; see the notes after them."], "notes_on_the_results": {"doubts": ["SiHF2* moves an atom of the slab by 0.97 Å, so it doesn't simply lie on the face as that was cut.", "SiHF2* has a pose 0.25 eV lower in rev-vdW-DF2 that counts as broken, though its Si–H distance is only 2.18 Å, so its energy depends on where a bond is taken to end."]}, "run_times": ["a search for a fragment's poses with the learned potential PET-MAD (65 atoms): 302 s on 16 vCPUs (AMD EPYC).", "a search for a step's saddles with the learned potential PET-MAD (65 atoms): 1,248 s on 16 vCPUs (AMD EPYC).", "rev-vdW-DF2 search for a saddle and its ends in our DFT code, with the learned potential PET-MAD choosing the steps (65 atoms): 695 s on 16 vCPUs (Intel Xeon).", "rev-vdW-DF2 relaxation of a slab in our DFT code (60 atoms): 35 s on 16 vCPUs (Intel Xeon).", "rev-vdW-DF2 single point on a slab in our DFT code, with a search for lower electronic states, 3 runs (60 to 65 atoms): 21 to 159 s each on 16 vCPUs (AMD EPYC, Intel Xeon).", "r²SCAN+rVV10 single point on a slab in our DFT code, with a search for lower electronic states, 2 runs (60 to 65 atoms): 94 to 286 s each on 16 vCPUs (Intel Xeon).", "optB88-vdW single point on a slab in our DFT code, with a search for lower electronic states, 2 runs (60 to 65 atoms): 38 to 43 s each on 16 vCPUs (Intel Xeon).", "RPBE single point on a slab in our DFT code, with a search for lower electronic states, 2 runs (60 to 65 atoms): 23 to 33 s each on 16 vCPUs (AMD EPYC, Intel Xeon).", "searches for saddles and their ends with a learned potential, and not DFT (65 atoms): 26 s on one shared H100.", "rev-vdW-DF2 force constants of an adsorbate by finite differences in our DFT code (65 atoms): 429 s on 16 vCPUs (AMD EPYC)."]}